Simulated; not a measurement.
{"material": "amorphous Zn₀.₈Ta₀.₂O₁.₃ on Si", "family": "amorphous insulators on silicon, germanium and other cubic channels", "design": {"channel": "Si", "host": "Zn", "guest": "Ta", "share": 0.2, "nitrogen": 0}, "what": "one cell of amorphous Zn₀.₈Ta₀.₂O₁.₃", "formula": "Ta10Zn40O65", "method": "Quenched from the melt with the learned potential PET-MAD, which also gave the vibrations, and relaxed with its cell in r²SCAN (our DFT code). The gap with vibrations is from one snapshot, so its difference from the gap at rest is noisy. A gap is at Γ. It passes over one filled level for every 20 anions, and up to as many empty ones that are spread over fewer than ten atoms. The optical permittivity is from r²SCAN in VASP.", "check_against_measurements": {"summary": "This method failed its check, against internal photoemission from one group on 12 channels and photoemission from seven groups on silicon. Between channels, a change in the insulator's conduction edge over the channel's valence edge was 0.68 eV off (root mean square), where 0.5 was allowed and predicting no change gives 0.70. A change of insulator was 0.69 eV off for electrons, against 0.64, and 0.87 for holes, against 0.92. Without silica, both were about twice as far off as predicting no change. Against internal photoemission, the conduction edges of insulators other than silica lay 0.5 eV too low on silicon, on average, and 0.5 eV too high on germanium. Barriers for holes were 0.7 eV too high on average, and Al₂O₃'s and HfO₂'s on silicon 0.9 to 2.3 eV too high. Nine of the alloy channels weren't compared, SiGe among them. The channel's gap, which the barrier for electrons subtracts, is unchecked, as are the density, the permittivity and the bonds.", "properties": {}}, "caveats": ["By our own rule, a cell is partly crystallised if its cations' strongest Bragg peak is over half a perfect crystal's. Glassy ones have 0.15 to 0.4 of it, and some lie between.", "The hybrid's gaps of these glasses can miss those of real films by about 2 eV either way. Silica's is 9.9 eV against a measured 8.9 (Afanas'ev and Stesmans, 2000)."], "quench_ps": 15.3, "partly_crystallised": false, "density_g_cm3": 6.215, "optical_permittivity_zz": 3.964, "gap_ev": {"r2scan": 2.39, "hse06": 3.587, "dielectric_dependent_pbe0": 4.343, "dielectric_dependent_pbe0_with_vibrations": 4.189}, "cations": {"Ta": {"anions_around": 5.5, "median_bond_angstrom": 1.967}, "Zn": {"anions_around": 4.175, "median_bond_angstrom": 1.992}}, "largest_force_left_ev_angstrom": 0.036, "structure_from_learned_potential": {"lattice_angstrom": [[11.366, 0.0, 0.0], [0.0, 11.366, 0.0], [0.0, 0.0, 11.366]], "sites_fractional": [["O", 0.0273, 0.7605, 0.209], ["O", 0.9393, 0.2533, 0.1912], ["Zn", 0.2604, 0.5073, 0.9858], ["O", 0.5432, 0.0981, 0.5117], ["Zn", 0.3832, 0.0024, 0.5018], ["Zn", 0.0887, 0.3288, 0.1641], ["Ta", 0.3548, 0.9984, 0.9485], ["Zn", 0.5148, 0.6605, 0.1649], ["O", 0.1465, 0.2819, 0.3212], ["Zn", 0.6655, 0.9797, 0.512], ["O", 0.3864, 0.4077, 0.0337], ["Zn", 0.803, 0.7547, 0.8523], ["Zn", 0.0878, 0.636, 0.5134], ["O", 0.244, 0.678, 0.2237], ["Ta", 0.6334, 0.5552, 0.6902], ["Zn", 0.8866, 0.5237, 0.8948], ["Ta", 0.7623, 0.9842, 0.2709], ["O", 0.7523, 0.6003, 0.8066], ["O", 0.8499, 0.3518, 0.9123], ["Ta", 0.1571, 0.4586, 0.7183], ["O", 0.6946, 0.6615, 0.0983], ["Zn", 0.5871, 0.1421, 0.0721], ["O", 0.9328, 0.695, 0.9513], ["Zn", 0.8349, 0.0185, 0.0084], ["O", 0.4764, 0.6631, 0.7288], ["O", 0.2719, 0.0457, 0.6159], ["Zn", 0.6875, 0.3134, 0.8518], ["Zn", 0.0676, 0.8857, 0.3241], ["O", 0.917, 0.5596, 0.1854], ["O", 0.3469, 0.6043, 0.4339], ["O", 0.4723, 0.7433, 0.0217], ["O", 0.473, 0.2301, 0.1941], ["O", 0.3683, 0.1641, 0.9379], ["Zn", 0.826, 0.2744, 0.0647], ["O", 0.5772, 0.4315, 0.7918], ["O", 0.095, 0.5409, 0.3669], ["O", 0.246, 0.6755, 0.9457], ["O", 0.0992, 0.8318, 0.7618], ["O", 0.3805, 0.0533, 0.3388], ["Zn", 0.0905, 0.6934, 0.8734], ["Zn", 0.4408, 0.346, 0.8666], ["Zn", 0.8791, 0.4298, 0.5734], ["Zn", 0.5352, 0.1425, 0.6796], ["Zn", 0.3358, 0.2567, 0.0953], ["O", 0.1321, 0.4861, 0.1051], ["O", 0.7377, 0.3913, 0.1645], ["O", 0.5976, 0.048, 0.2766], ["O", 0.2724, 0.9294, 0.0747], ["Zn", 0.1093, 0.3784, 0.4513], ["O", 0.5043, 0.4915, 0.5632], ["Zn", 0.371, 0.5963, 0.6053], ["Zn", 0.778, 0.7211, 0.4734], ["Zn", 0.4072, 0.3537, 0.5734], ["O", 0.3924, 0.2649, 0.4285], ["O", 0.8052, 0.0447, 0.6011], ["O", 0.3813, 0.8933, 0.8233], ["O", 0.5015, 0.9915, 0.0464], ["O", 0.1132, 0.2783, 0.776], ["Zn", 0.5271, 0.8019, 0.6316], ["Ta", 0.3256, 0.7495, 0.3785], ["O", 0.2078, 0.6064, 0.6471], ["Zn", 0.9155, 0.7987, 0.0892], ["O", 0.6584, 0.7007, 0.5932], ["Zn", 0.0259, 0.9605, 0.8585], ["O", 0.6287, 0.3149, 0.3759], ["O", 0.7165, 0.9082, 0.9062], ["O", 0.8769, 0.2689, 0.6564], ["O", 0.0455, 0.524, 0.8261], ["Zn", 0.0126, 0.1395, 0.3], ["O", 0.8933, 0.082, 0.8448], ["O", 0.4134, 0.2493, 0.7119], ["O", 0.7543, 0.1176, 0.1154], ["Zn", 0.9442, 0.2466, 0.8081], ["Ta", 0.7527, 0.5539, 0.2053], ["O", 0.5587, 0.5179, 0.2364], ["O", 0.7836, 0.1302, 0.3813], ["Ta", 0.884, 0.176, 0.5175], ["O", 0.1448, 0.0307, 0.2685], ["O", 0.6092, 0.944, 0.6812], ["O", 0.7261, 0.4714, 0.5881], ["Zn", 0.1223, 0.028, 0.1024], ["Zn", 0.5942, 0.4849, 0.4149], ["Ta", 0.0855, 0.6024, 0.2189], ["Zn", 0.7958, 0.2951, 0.3008], ["Ta", 0.5199, 0.1922, 0.3579], ["Zn", 0.4557, 0.9588, 0.2183], ["Zn", 0.9812, 0.8107, 0.6423], ["O", 0.925, 0.9786, 0.2876], ["O", 0.4105, 0.8326, 0.506], ["O", 0.7592, 0.8799, 0.1376], ["Zn", 0.3993, 0.7138, 0.8672], ["Zn", 0.1874, 0.2047, 0.9048], ["O", 0.1901, 0.0317, 0.8742], ["O", 0.8995, 0.3266, 0.4325], ["Zn", 0.5416, 0.3901, 0.1206], ["O", 0.9908, 0.9486, 0.0262], ["O", 0.1734, 0.2041, 0.0733], ["O", 0.5903, 0.2876, 0.9888], ["O", 0.0297, 0.1218, 0.487], ["O", 0.8626, 0.8697, 0.7421], ["Ta", 0.7505, 0.0028, 0.7607], ["Zn", 0.2435, 0.202, 0.6613], ["O", 0.2886, 0.4459, 0.8194], ["O", 0.4413, 0.7946, 0.2574], ["O", 0.0355, 0.4705, 0.5845], ["Zn", 0.3028, 0.7606, 0.0886], ["O", 0.1734, 0.7976, 0.4262], ["O", 0.7255, 0.8759, 0.3952], ["Zn", 0.2495, 0.1548, 0.3347], ["Zn", 0.6177, 0.8406, 0.0311], ["Zn", 0.2332, 0.9286, 0.7234], ["O", 0.2301, 0.3586, 0.5875], ["O", 0.6706, 0.1518, 0.7846], ["O", 0.9439, 0.7282, 0.5107], ["O", 0.7361, 0.5917, 0.3654]]}, "structure_after_r2scan": {"lattice_angstrom": [[11.392, -0.085, -0.126], [-0.085, 11.217, 0.031], [-0.126, 0.031, 11.428]], "sites_fractional": [["O", 0.0367, 0.7657, 0.2051], ["O", 0.941, 0.2528, 0.1949], ["Zn", 0.2576, 0.5064, 0.984], ["O", 0.5432, 0.1012, 0.5125], ["Zn", 0.3826, 0.0009, 0.501], ["Zn", 0.0915, 0.3269, 0.1661], ["Ta", 0.3555, 0.9983, 0.947], ["Zn", 0.5098, 0.6576, 0.1635], ["O", 0.1445, 0.2795, 0.3249], ["Zn", 0.6613, 0.9805, 0.5127], ["O", 0.3837, 0.4072, 0.0312], ["Zn", 0.8021, 0.7506, 0.8516], ["Zn", 0.089, 0.6455, 0.5083], ["O", 0.2477, 0.6774, 0.2206], ["Ta", 0.633, 0.5508, 0.6892], ["Zn", 0.8913, 0.5202, 0.8936], ["Ta", 0.764, 0.9855, 0.2722], ["O", 0.7551, 0.5925, 0.8044], ["O", 0.8521, 0.3485, 0.9159], ["Ta", 0.1579, 0.4616, 0.7142], ["O", 0.6888, 0.6613, 0.0941], ["Zn", 0.5885, 0.1422, 0.0723], ["O", 0.9336, 0.6939, 0.9503], ["Zn", 0.8378, 0.0185, 0.0101], ["O", 0.4802, 0.661, 0.7288], ["O", 0.2673, 0.0408, 0.6085], ["Zn", 0.6874, 0.3139, 0.856], ["Zn", 0.0657, 0.8819, 0.3352], ["O", 0.9134, 0.5709, 0.1874], ["O", 0.3554, 0.5994, 0.4276], ["O", 0.4683, 0.7412, 0.0205], ["O", 0.4748, 0.2303, 0.194], ["O", 0.369, 0.1667, 0.939], ["Zn", 0.827, 0.2751, 0.0691], ["O", 0.5746, 0.4274, 0.791], ["O", 0.0963, 0.5428, 0.3634], ["O", 0.244, 0.6757, 0.9415], ["O", 0.0899, 0.8352, 0.7601], ["O", 0.3832, 0.0505, 0.3371], ["Zn", 0.0879, 0.6942, 0.8707], ["Zn", 0.4371, 0.3444, 0.8643], ["Zn", 0.8778, 0.437, 0.5754], ["Zn", 0.5317, 0.1396, 0.6824], ["Zn", 0.3367, 0.2539, 0.0964], ["O", 0.1276, 0.4864, 0.1021], ["O", 0.7414, 0.3926, 0.1681], ["O", 0.6014, 0.0524, 0.2788], ["O", 0.2713, 0.9321, 0.0719], ["Zn", 0.0985, 0.381, 0.449], ["O", 0.5026, 0.4868, 0.5632], ["Zn", 0.3738, 0.5952, 0.6006], ["Zn", 0.7783, 0.7248, 0.473], ["Zn", 0.4002, 0.3486, 0.5713], ["O", 0.3908, 0.265, 0.4232], ["O", 0.7999, 0.0482, 0.6033], ["O", 0.3773, 0.891, 0.8233], ["O", 0.5025, 0.9899, 0.0459], ["O", 0.1132, 0.2768, 0.7757], ["Zn", 0.5307, 0.8001, 0.6321], ["Ta", 0.3317, 0.7467, 0.3752], ["O", 0.214, 0.6101, 0.6448], ["Zn", 0.917, 0.7968, 0.0892], ["O", 0.6602, 0.6984, 0.5921], ["Zn", 0.0314, 0.9633, 0.8639], ["O", 0.6324, 0.3166, 0.3794], ["O", 0.7187, 0.9038, 0.9081], ["O", 0.8778, 0.2744, 0.6587], ["O", 0.0468, 0.5237, 0.8215], ["Zn", 0.0152, 0.1388, 0.3086], ["O", 0.8946, 0.0774, 0.844], ["O", 0.4072, 0.2437, 0.71], ["O", 0.755, 0.1146, 0.1149], ["Zn", 0.9446, 0.2464, 0.8104], ["Ta", 0.7497, 0.5574, 0.2056], ["O", 0.5589, 0.516, 0.2357], ["O", 0.7901, 0.1345, 0.3811], ["Ta", 0.8854, 0.1778, 0.523], ["O", 0.1454, 0.0289, 0.2774], ["O", 0.6013, 0.9485, 0.6839], ["O", 0.7219, 0.4662, 0.5862], ["Zn", 0.1248, 0.025, 0.1127], ["Zn", 0.5956, 0.4856, 0.418], ["Ta", 0.0867, 0.6039, 0.2156], ["Zn", 0.8026, 0.2999, 0.3044], ["Ta", 0.5215, 0.1941, 0.3586], ["Zn", 0.4607, 0.9599, 0.2183], ["Zn", 0.9722, 0.8195, 0.6376], ["O", 0.925, 0.9771, 0.2987], ["O", 0.4162, 0.8304, 0.504], ["O", 0.7641, 0.8771, 0.142], ["Zn", 0.3981, 0.71, 0.8633], ["Zn", 0.187, 0.2059, 0.9071], ["O", 0.1931, 0.0333, 0.8677], ["O", 0.9089, 0.3317, 0.4366], ["Zn", 0.5397, 0.3913, 0.1186], ["O", 0.9929, 0.9507, 0.0283], ["O", 0.1735, 0.2028, 0.0745], ["O", 0.5915, 0.2904, 0.9913], ["O", 0.0294, 0.1205, 0.4995], ["O", 0.8449, 0.8614, 0.7298], ["Ta", 0.748, 0.001, 0.7626], ["Zn", 0.2343, 0.1962, 0.6603], ["O", 0.2899, 0.4498, 0.8161], ["O", 0.4466, 0.7934, 0.2568], ["O", 0.0333, 0.4848, 0.5827], ["Zn", 0.3006, 0.7609, 0.0839], ["O", 0.1802, 0.79, 0.4258], ["O", 0.7209, 0.8789, 0.3966], ["Zn", 0.2533, 0.156, 0.3411], ["Zn", 0.6207, 0.834, 0.0329], ["Zn", 0.2305, 0.926, 0.721], ["O", 0.222, 0.3567, 0.586], ["O", 0.67, 0.1514, 0.7883], ["O", 0.9476, 0.7451, 0.4973], ["O", 0.7353, 0.5943, 0.365]]}, "run_times": ["r²SCAN and HSE06 on the channel's crystal in our DFT code (8 atoms): 26 s on 16 vCPUs (Intel Xeon).", "melt, quench and vibrations of the glass with PET-MAD, 6 runs (115 atoms): 2,824 to 3,117 s each on 4 vCPUs (AMD EPYC).", "r²SCAN relaxation of the glass in our DFT code, 6 runs (115 atoms): 147 to 1,244 s each on 16 vCPUs (AMD EPYC, Intel Xeon).", "levels of the glass in our DFT code, once with HSE06 and twice with dielectric-dependent PBE0, 6 runs (115 atoms): 307 to 850 s each on 16 vCPUs (AMD EPYC, Intel Xeon).", "melt and quench of the insulator on the channel with PET-MAD, 10 runs (242 atoms): 612 to 1,762 s each on 16 vCPUs (AMD EPYC, Intel Xeon).", "r²SCAN relaxation of the stack in our DFT code, 10 runs (242 atoms): 184 to 852 s each on 16 vCPUs (AMD EPYC, Intel Xeon)."]}